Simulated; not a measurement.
{"formula": "MgGa7", "space_group": "Fm-3m", "property": "orbital make-up of the electronic states", "method": {"name": "r²SCAN, with Löwdin's projections of the states", "program": "our DFT code", "known_error": "In our tests on 61 crystals, our DFT code and VASP agreed within 0.05 eV on a centre and 1 point on a share nine times in ten, but another choice of orbitals often changes a share by 10 to 60% of itself, and typically moves a centre by 0.1 eV, or by 0.3 for an early metal's d and 0.7 for a metal's p."}, "notes": ["Our DFT code projects the states on free atoms' orbitals, made orthogonal by Löwdin's method, and our own script averages over energy, so counts and shares are approximate.", "A shell's centre is the mean energy of the middle 80% of its filled states, over all its element's atoms, and its marks are the means around their 10% and 90% points. Its count includes its share of the bonds, so a formally empty shell has one too.", "Energies are from the Fermi level, and states are counted down to −17 eV. A shell may have gaps between its marks, so its centre is a mean and needn't be a level. Weight in a distant band can pull a mark far out, and the centre too.", "Densities of states are of both spins, and are converged to about 5%, except beside narrow peaks and in dips. Those at the Fermi level are averaged over about 0.1 eV, so beside a steep edge they take in its tail.", "The rest of the states lies in shells that aren't named, such as most elements' outer s, or in no orbital, as between the atoms. Most metals' empty p shells aren't projected on, so their neighbours' counts and shares take in part of that weight."], "values": {"filled_shells": {"Ga 4s": {"electrons_per_atom": 1.3, "centre_eV": -5.37, "lower_mark_eV": -10.0, "upper_mark_eV": -1.1}, "Ga 4p": {"electrons_per_atom": 1.9, "centre_eV": -4.25, "lower_mark_eV": -9.2, "upper_mark_eV": -0.8}}, "states_at_the_fermi_level_per_eV_per_atom": 0.37, "mean_states_per_eV_per_atom_in_ranges_from_the_fermi_level": {"−1.5 to 0 eV": 0.35, "−0.3 to 0 eV": 0.31, "0 to 0.3 eV": 0.37, "0 to 1.5 eV": 0.37}, "shares_at_the_fermi_level_percent": {"Ga 4p": 64, "Ga 4s": 30, "the rest": 5}, "states_at_the_fermi_level_per_eV_per_atom_of_its_element": {"Ga 4s": 0.13, "Ga 4p": 0.27}}, "structure": {"cell": {"a": 8.303}, "sites": [["Mg", "4a", 0, 0, 0], ["Ga", "4b", 0.5, 0.5, 0.5], ["Ga", "24d", 0, 0.25, 0.25]], "relaxed_in": "r²SCAN", "starting_structure": "a calculated one from the Alexandria database"}, "ground_state": {"method": "r²SCAN", "program": "our DFT code", "energy_above_hull_meV_per_atom": 111, "magnetic_order": "none"}, "notes_on_the_results": {"notes": ["Within 1.5 eV of the Fermi level the density of states, per eV and atom and averaged over about 0.1 eV, is highest (0.40) at +1.45 eV. Within 1.5 eV of the Fermi level it is lowest (0.28) at −0.25 eV."]}, "run_times": {"this_property": ["Our DFT code, r²SCAN single point with density of states (8 atoms, 8×8×8 k-mesh, 14×14×14 k-mesh for the density of states): 17 s on 4 vCPUs (AMD EPYC)."]}}